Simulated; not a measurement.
{"formula": "Pr2Cu2O5", "space_group": "Pbam", "property": "lattice thermal conductivity", "of": {"temperature_K": 600}, "method": {"name": "the phonons' Boltzmann equation with three-phonon, four-phonon and isotope scattering but none by spins, and wave-like tunnelling between branches, on forces from r²SCAN", "program": "Our DFT code, phono3py 4.13 and FourPhonon 1.3, with our own scripts for the force constants", "known_error": "In our tests near 300 K, some in PBEsol, crystals that were too anharmonic for this method or had imaginary modes came out at 0.3 to 4 times the measured value."}, "notes": ["The crystal is taken as perfectly ordered, and any mixing of its elements on one kind of site, as in a solid solution, would usually lower the conductivity, and greatly if their masses differ widely.", "The forces are those of the antiferromagnetic state that was calculated, at 0 K. Heat that the spins carry is left out, and so is their scattering of phonons. That scattering would lower the lattice's part, above all where the spins are disordered. In our test at 300 K, MnF₂, MnO and MnTe, and NiO and Fe₂O₃ with a U, came out at 0.7 to 1.4 times their measured conductivities, but Cr₂O₃ at 3.4 times.", "An element's sites are numbered in the order in which the structure lists them.", "Wavevectors q are in the reciprocal axes of the conventional cell.", "Our tests of these vibrations against measurement had no crystal with a partly filled 4f shell in the core.", "The remaining notes are on the crystal's structure and ground state.", "Pr is calculated as trivalent, with its 4f electrons held in the core, so their moment and levels are left out. Its PAW file is pslibrary's, regenerated with an added f projector that was set by agreement with VASP.", "Pr's filled 4f level can really lie above the anions' bands, and narrow the gap greatly.", "r²SCAN can choose the wrong magnetic order, or give one to a crystal that really has none."], "caution": "Some of these results are doubtful; see the notes after them.", "values": {"conductivity_W_per_m_K": null}, "structure": {"cell": {"a": 5.634, "b": 10.236, "c": 3.8}, "sites": [["Pr", "4g", 0.1595, 0.147, 0], ["Cu", "4h", 0.1944, 0.4026, 0.5], ["O", "2b", 0, 0, 0.5], ["O", "4g", 0.2215, 0.399, 0], ["O", "4h", 0.0791, 0.7095, 0.5]], "relaxed_in": "r²SCAN", "starting_structure": "a calculated one from the Materials Project"}, "ground_state": {"method": "r²SCAN", "program": "our DFT code", "energy_above_hull_meV_per_atom": 15, "magnetic_order_without_4f_moments": "antiferromagnetic"}, "notes_on_the_results": {"notes": ["The conductivity isn't settled, since at 600 K the calculated widths of its phonons are on average 9.8% of their frequencies, and we trust this perturbation theory only up to 8%. The fitted force constants give no imaginary phonon.", "The solution itself came to 1.70 W/(m K), as a mean over directions. That and the figures below may be far off, and count as no values. In our tests, crystals that were too anharmonic mostly came out at 0.4 to 0.9 times their measured conductivities, but CuI at 4 times. The force constants were fitted to the forces in 40 randomly displaced supercells, with Born charges found by perturbation theory in our DFT code with PBEsol+U, on the crystal as relaxed in that, with a U of 7 eV on Cu.", "By direction, the solution came to 1.50 W/(m K) along a, 1.33 along b and 2.28 along c.", "The heat capacity is 3.24 MJ/(m³ K). In displacements as large as classical thermal motion's, the cubic forces are 23% of the harmonic ones. The strongest bonds set that figure, which says little of a loosely held atom. Over all the modes, most of which carry little heat, the phonons' widths are on average 9.8% of their frequencies. Four-phonon collisions make 14% of the scattering of those that carry the heat.", "Half of the heat is carried by phonons below 66 cm⁻¹, and nine tenths below 318, in a spectrum that reaches 680. Half is carried by free paths of over 2.9 nm, in modes that hold 1.4% of the heat capacity. Half is carried by phonons that are faster than 2.6 km/s, and half by those that live longer than 1.2 ps. These medians follow whichever modes still carry the heat, so more scattering can raise them.", "By frequency, in steps of 50 cm⁻¹ from zero, the shares of the heat are 36, 27, 10, 6, 6, 4, 3, 1, 2 and 2%, with 5% above 500. By branch, counted from the lowest at each wavevector, the first 6 carry 18, 20, 14, 5, 3 and 2%, and the other 48 together 37%.", "These are the 8 modes with the largest shares of the heat on this mesh of 385 wavevectors, each with its number of equivalent wavevectors, its frequency, speed and lifetime, and their joint share: branch 2 at q = (0, 0, 1/11), ×2, 26 cm⁻¹, 3.2 km/s, 13 ps, 2.6%; branch 1 at q = (0, 0, 1/11), ×2, 23 cm⁻¹, 2.9 km/s, 16 ps, 2.5%; branch 3 at q = (1/7, 0, 0), ×2, 35 cm⁻¹, 3.9 km/s, 8.3 ps, 2.5%; branch 1 at q = (1/7, 0, 0), ×2, 27 cm⁻¹, 3.2 km/s, 11 ps, 2.1%; branch 3 at q = (1/7, 1/5, 0), ×4, 56 cm⁻¹, 5.0 km/s, 2.8 ps, 2.1%; branch 2 at q = (0, 1/5, 1/11), ×4, 34 cm⁻¹, 3.1 km/s, 7.4 ps, 2.1%; branch 2 at q = (1/7, 0, 0), ×2, 28 cm⁻¹, 3.2 km/s, 11 ps, 2.1%; branch 1 at q = (0, 1/5, 0), ×2, 19 cm⁻¹, 2.8 km/s, 18 ps, 2.0%. The modes nearest Γ also stand for the longer waves that the mesh misses, so their shares, and those of the lowest frequencies, depend on the mesh.", "It would be 11% higher without four-phonon scattering, the same with one isotope of each element, and the same by relaxation times, which treat every collision as resisting the flow. Tunnelling between modes gives 39% of it, or 0.66 W/(m K), which is left out of the shares of the heat above. Our own correction for the longest sound waves, which phono3py's mesh samples poorly, gives 8% of the conductivity. In grains of 100 nm, whose walls scatter every phonon, it is 1.60 W/(m K), or 94% as much. That includes 0.66 W/(m K) of tunnelling, which was calculated again with the walls' scattering added to the modes' widths. Of the heat in those grains, tunnelling aside, half is carried below 75 cm⁻¹ and nine tenths below 341, and the lowest three branches carry 48%. With tunnelling, the conductivity within such a grain is 1.39 W/(m K) along a, 1.23 along b and 2.17 along c. Tunnelling isn't calculated again for the mean values without four-phonon scattering and with one isotope of each element, but is held at 0.66 W/(m K).", "By the fitted force constants, the lowest optical mode at Γ is 67 cm⁻¹, moving the atoms mostly along c, with 84% of its kinetic energy on Pr; and the lowest mode of the waves that double the cell, at q = (1/2, 0, 1/2), is 35 cm⁻¹, with 76% of its kinetic energy on Pr and 24% on O (16% on O2). Under 40 cm⁻¹ the fit can be off by tens of cm⁻¹, and can hide a weak instability. A mode can be low because its atoms are heavy, so these shares needn't show which atom is held most loosely.", "At 600 K its phonons are strongly damped. Heat then also shifts their frequencies, which is left out, and can change the value by a third or more. The 4f levels of Pr, which scatter phonons and hold heat in a real crystal, are left out.", "A separate calculation of its harmonic spectrum, by frozen waves, found no imaginary mode at its own wavevectors.", "The remaining notes are on the crystal's structure and ground state.", "Without a U, the gap in r²SCAN of a compound with moments on an open d shell can be several times too narrow."]}, "run_times": {"this_property": ["Drawing of randomly displaced supercells: 3 s on 4 vCPUs (AMD EPYC).", "Our DFT code, r²SCAN single point, 44 runs (spin-polarised): from 51 s (144 atoms, 4 k-points) to 4.2 min (180 atoms, 9 k-points) on 16 vCPUs (AMD EPYC), summing to 87 min.", "Our DFT code, PBEsol+U single point, 2 runs (36 atoms, 24 k-points, spin-polarised): 27 to 33 s each on 4 vCPUs (AMD EPYC).", "Our DFT code, PBEsol+U single point (36 atoms, 90 k-points, spin-polarised): 35 s on 16 vCPUs (AMD EPYC).", "Our DFT code, PBEsol+U search for the lowest filling of the orbitals (36 atoms, 8 k-points, spin-polarised, light settings): 13 s on 4 vCPUs (AMD EPYC).", "Our DFT code, PBEsol+U relaxation (36 atoms, 24 k-points, spin-polarised, 9 steps): 2.0 min on 16 vCPUs (AMD EPYC).", "Our DFT code, PBEsol+U single point with band energies, 4 runs (36 atoms, 90 k-points, spin-polarised): from 36 s (bands at 15 k-points) to 49 s (bands at 57 k-points) on 16 vCPUs (AMD EPYC), summing to 3.0 min.", "Our DFT code, PBEsol+U DFPT permittivity and Born charges with their ground state (36 atoms, 48 k-points, 192-point k-mesh for the field's response in a reduced basis, spin-polarised): 9.7 min on 32 vCPUs (AMD EPYC).", "phono3py and FourPhonon, phonon Boltzmann transport with three-phonon scattering and randomly sampled four-phonon processes, after a fit of force constants to given forces (18 atoms, 385 three-phonon q-points): 3.2 min on 16 vCPUs (AMD EPYC).", "Together these used 31 vCPU-hours."]}}